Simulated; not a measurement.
{"formula": "Ba4Au2AsP", "space_group": "P2/m", "property": "band gap under pressure", "method": {"name": "r²SCAN+rVV10, from cells of slightly less and more volume with the shape and atoms relaxed, at 0 K", "program": "dft", "known_error": "In our tests of r²SCAN on nine mostly stiff crystals without moments, the gap's dE/d ln V was on average 1.0 eV from the measured one and its dE/dP 7 meV per GPa, though a soft crystal's error per GPa can be many times that."}, "notes": ["The slopes leave out spin–orbit coupling, which can change them.", "The remaining notes are on the crystal's structure and ground state.", "With spin–orbit coupling a gap in r²SCAN+rVV10 is usually too narrow, so it needn't be nearer the real one than the gap without."], "caution": "Some of these results are doubtful; see the notes after them.", "structure": {"cell": {"a": 7.964, "b": 4.74, "c": 8.211, "beta": 110.1}, "sites": [["Ba", "2m", 0.2737, 0, 0.7541], ["Ba", "2n", 0.2749, 0.5, 0.2619], ["Au", "1a", 0, 0, 0], ["Au", "1f", 0, 0.5, 0.5], ["As", "1e", 0.5, 0.5, 0], ["P", "1g", 0.5, 0, 0.5]], "relaxed_in": "r²SCAN+rVV10", "starting_structure": "a calculated one from the Alexandria database"}, "values": {"gap_slope_with_pressure_meV_per_GPa": 9.8, "gap_slope_with_log_volume_eV": -0.28, "least_direct_gap_slope_with_log_volume_eV": -0.2, "hydrostatic_bulk_modulus_GPa": 28.9}, "ground_state": {"method": "r²SCAN+rVV10", "program": "dft", "energy_above_hull_meV_per_atom": 90, "band_gap_eV": 0.73, "band_gap_with_spin_orbit_eV": 0.63, "magnetic_order": "none"}, "notes_on_the_results": {"notes": ["With 2% less and more volume (steps of 0.02 in ln V), and the shape and atoms relaxed, the pressure changes by +0.60 and −0.55 GPa, which is a bulk modulus of 28.9 GPa. Each 1% of volume changes a by 0.54%, b by 0.21% and c by 0.21%, and the angles too.", "The r²SCAN+rVV10 gap changes by +8 meV when squeezed and by −3 meV when stretched, so dE/d ln V is −0.28 eV and dE/dP is 9.8 meV per GPa. The two sides differ, so that slope is rough.", "The least direct gap changes by +6 meV when squeezed and by −2 meV when stretched, so its dE/d ln V is −0.20 eV and its dE/dP is 7.0 meV per GPa. The two sides differ, so that slope is rough.", "A slope of under 1 eV in the volume is within the method's error, so even its sign is unsure.", "The remaining notes are on the crystal's structure and ground state.", "At its size, the gap in r²SCAN+rVV10 is typically 20 to 40% too narrow, by our tests, and can be under half the real one."]}, "run_times": {"this_property": ["r²SCAN+rVV10 relaxation in a fixed cell, 7 runs (8 atoms, 140 k-points): from 8 s (1 step) to 15 s (3 steps) on 16 vCPUs (AMD EPYC), summing to 84 s.", "r²SCAN+rVV10 single point with band energies, 3 runs (8 atoms, 80 k-points): from 7 s (bands at 61 k-points) to 10 s (bands at 51 k-points) on 16 vCPUs (AMD EPYC), summing to 26 s.", "Together these used 29 vCPU-minutes."]}}